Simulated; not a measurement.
{"title": "Zr dissolved in orthorhombic MoN", "series": ["Guests in orthorhombic MoN, on the Mo site", "Zr in conducting nitrides, on a metal's site"], "method": "Plane-wave PAW DFT in our DFT code, in a neutral periodic cell of the ideal crystal, of fixed size, at 0 K, with no zero-point energy or spin–orbit coupling. The learned potential PET-OMat-S 1.0 proposed starting structures, and gives none of the values. r²SCAN relaxed them with quicker settings: a 2×2×2 k-mesh, a smearing of 0.2 eV, coarser grids, larger cores for a host's late metals, and plane waves that fade out around 390 eV. r²SCAN's energies are single points at those structures, on a 7×7×6 mesh (interpolated from a coarser one) with that cutoff at 510 eV and a search for lower electronic and magnetic states, and are extrapolated from a smearing of 0.1 eV to none. PBEsol, RPBE and optB86b-vdW gave single points on the coarse mesh, with spin only where r²SCAN has moments and with those structures stretched to each one's own lattice, and take r²SCAN's correction for the mesh.", "definitions": "A solution energy is that of putting one guest atom in the crystal, and is positive where that costs energy. The guest comes from hexagonal close-packed Zr. A removed host atom goes to a reservoir at either of two limits. Each is where the host meets that pure element (body-centred cubic Mo; N₂ gas) or, if that comes first, where the other element's vacancies cost nothing. Each method has its own limits, which are named as in r²SCAN. These are outer bounds, which ignore antisites, the host's other compounds and any that the guest would form. A relaxation volume is by how much the defect would swell the crystal at a fixed shape (which the bulk modulus also assumes), from the cell's pressure. The strain energy is roughly what that swelling would take off the solution energy, and hasn't been taken off. A route's highest saddle includes the making of any vacancy, and so is its activation energy in equilibrium, along its easiest direction. Routes and sites that aren't listed aren't compared, and may be lower.", "known_errors": "These solution energies haven't been checked against measurements. In compounds, activation energies were on average 51% off the measured ones, and 9 of 10 were too high. That misses our mark for the values. In tests, a final mesh 1.6 times as dense moved 9 solution energies by 0.03 eV on average (0.9% of their size, and 0.06 eV at most). Cells of twice the size moved 15 solution energies by 0.05 eV on average (1.4% of their size, and 0.19 eV at most). VASP in our DFT code's place moved 9 solution energies by 0.01 eV on average (0.3% of their size, and 0.03 eV at most).", "doubts": ["Some of these results are doubtful; see the notes after them."], "host": {"name": "orthorhombic MoN", "structure": "MnP type, a distortion of the NiAs stacking, as a model of the hexagonal δ phase, which is unstable at 0 K in r²SCAN", "space_group": "Pnma (62)", "r²SCAN lattice constants, Å": [5.619, 2.854, 5.016], "r²SCAN bulk modulus, GPa": 355, "supercell": "96 sites, at least 10.24 Å from their images", "formation energy, eV per atom": {"r²SCAN": -0.51, "PBEsol": -0.61, "RPBE": -0.22, "optB86b-vdW": -0.59}, "r²SCAN mean Bader charges, e": {"Mo": 1.48, "N": -1.48}, "r²SCAN chemical potentials, in eV from the pure elements'": {"Mo-rich": {"Mo": 0.0, "N": -1.03}, "N-rich": {"Mo": -1.03, "N": 0.0}}}, "sites": {"on the Mo site": {"solution energy, eV": {"against pure Mo": {"r²SCAN": -1.86, "PBEsol": -1.83, "RPBE": -1.81, "optB86b-vdW": -1.88}, "Mo-rich": {"r²SCAN": -1.86, "PBEsol": -1.83, "RPBE": -1.81, "optB86b-vdW": -1.88}, "N-rich": {"r²SCAN": -2.89, "PBEsol": -2.9, "RPBE": -2.25, "optB86b-vdW": -2.96}}, "agreement": "r²SCAN, PBEsol, RPBE and optB86b-vdW put its value against pure Mo from -1.88 to -1.81 eV, a spread of 4% of r²SCAN's value.", "in r²SCAN": {"guest's nearest atoms' distances, Å": {"N": [2.2, 2.21, 2.23, 2.24, 2.24, 2.26], "Mo": [2.76, 2.77, 2.82, 2.83]}, "guest's Bader charge, e": 1.98, "guest's Bader volume, Å³": 10.2, "guest's moment, μB": 0.0, "relaxation volume, Å³": 3.9, "those distances in the perfect crystal, Å": {"N": [2.15, 2.18, 2.18, 2.18, 2.18, 2.22], "Mo": [2.65, 2.65]}, "guest's distance from the site, Å": 0.08, "largest move of a host atom, Å": 0.11, "strain energy of the fixed cell, eV": 0.02, "atoms around the guest (x y z from it, Å)": "N 1.34 -1.46 -0.94; N 1.39 1.46 -0.91; N -1.48 1.45 0.82; N -1.52 -1.45 0.79; N 1.55 -0.02 1.62; N -1.36 0.02 -1.81; Mo 0.04 1.40 2.37; Mo 0.03 -1.42 2.37; Mo -2.81 0.05 -0.21; Mo 2.83 -0.07 -0.19; Mo 0.01 -2.92 0.10; Mo 0.01 2.93 0.10; Mo 0.04 1.50 -2.71; Mo 0.04 -1.48 -2.73"}}}, "compared": {"Mo-rich": {"each route's highest saddle over the guest on its lowest site, or in a pair with a vacancy where that lies lower, eV": {"by Mo vacancies": {"r²SCAN": 3.57, "PBEsol": 4.09, "RPBE": 3.1, "optB86b-vdW": 3.92}}, "such a pair's depth under the lowest site, with its vacancy paid for and with no clusters, eV": {"on Mo sites": {"r²SCAN": -0.38, "PBEsol": -0.6, "RPBE": 0.01, "optB86b-vdW": -0.58}}}, "N-rich": {"each route's highest saddle over the guest on its lowest site, or in a pair with a vacancy where that lies lower, eV": {"by Mo vacancies": {"r²SCAN": 3.19, "PBEsol": 3.49, "RPBE": 3.1, "optB86b-vdW": 3.34}}, "such a pair's depth under the lowest site, with its vacancy paid for and with no clusters, eV": {"on Mo sites": {"r²SCAN": 0.64, "PBEsol": 0.47, "RPBE": 0.45, "optB86b-vdW": 0.49}}}}, "notes_on_the_results": {"doubts": ["With the quicker settings the perfect supercell distorts by itself, and gains 0.07 eV. Its defects may distort it differently, so their energies are uncertain by about that much.", "The route by Mo vacancies has doubts, which its own record lists."]}, "run_times": ["r²SCAN relaxation of the perfect supercell, in our DFT code (96 atoms): 48 s on 16 vCPUs (AMD EPYC).", "r²SCAN single points at the full cutoff, on the fine mesh with a search for lower electronic states, and on the coarse mesh, in our DFT code (96 atoms): 607 s on 16 vCPUs (AMD EPYC).", "single points in PBEsol, RPBE, optB86b-vdW, in our DFT code (96 atoms): 63 s on 8 vCPUs (AMD EPYC).", "relaxations of a reference crystal or molecule in each functional, in our DFT code, 8 runs (1 to 8 atoms): 6 to 66 s each on 8 vCPUs (AMD EPYC).", "a search for single sites' forms with the learned potential PET-OMat-S 1.0, which only proposes structures (96 atoms): 62 s on 4 vCPUs (AMD EPYC).", "r²SCAN relaxations of one site, in our DFT code (96 atoms): 112 s on 8 vCPUs (AMD EPYC 9755).", "r²SCAN single points at the full cutoff, on the fine mesh with a search for lower electronic states, and on the coarse mesh, in our DFT code (96 atoms): 38 s on one H100.", "single points in PBEsol, RPBE, optB86b-vdW, in our DFT code (96 atoms): 11 s on one H100."]}